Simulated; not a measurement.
{"formula": "AgWCl6", "space_group": "P-1", "property": "Bader charges", "method": {"name": "r²SCAN+U+rVV10 (U = 3 eV on W), with Bader's analysis of the density", "program": "our DFT code", "known_error": "In our tests on over 100 crystals, our DFT code's and VASP's mean charges of an element differed by 0.01 e in the median, and by about 0.3 e at most, in perchlorates, where our DFT code's match a calculation with all the electrons."}, "notes": ["A Bader charge is not an oxidation state: in a salt it's usually smaller, and in an alloy it also counts how the atoms share the space.", "Our own script averages the atoms' charges, and gives any maximum of the density on a bond between two like atoms of a non-metal or metalloid to those atoms.", "The values leave out spin–orbit coupling.", "The remaining notes are on the crystal's structure and ground state.", "The magnetic orders were compared without spin–orbit coupling, which is strong on W, and can change which is lowest.", "r²SCAN+U+rVV10 can choose the wrong magnetic order, or give one to a crystal that really has none.", "A U can give moments to a compound with one d electron that really has none, as it does the metal SrVO₃, and VO₂, whose ions really pair.", "With a U, an order of the d orbitals can distort a crystal far more than it really does."], "caution": "The crystal's structure or ground state is in some doubt; see the notes after the results.", "structure": {"cell": {"a": 6.137, "b": 6.191, "c": 6.717, "alpha": 62.63, "beta": 63.48, "gamma": 60.4}, "sites": [["Ag", "1a", 0, 0, 0], ["W", "1h", 0.5, 0.5, 0.5], ["Cl", "2i", 0.1013, 0.4452, 0.7355], ["Cl", "2i", 0.2771, 0.9028, 0.2618], ["Cl", "2i", 0.4467, 0.7171, 0.7332]], "relaxed_in": "r²SCAN+U+rVV10 (U = 3 eV on W)", "starting_structure": "a calculated one from the Alexandria database"}, "values": {"mean_charges_e": {"Ag": 0.69, "W": 2.35, "Cl": -0.51}, "mean_basin_volumes_Å3": {"Ag": 18.8, "W": 11.7, "Cl": 26.4}}, "ground_state": {"method": "r²SCAN+U+rVV10", "program": "our DFT code", "energy_above_hull_meV_per_atom": 6, "magnetic_order": "ferromagnetic", "kind_of_order_is_decided_in_this_method": false}, "notes_on_the_results": {"notes": ["The remaining notes are on the crystal's structure and ground state.", "The crystal's relaxation began in space group R-3 with 8 atoms in the primitive cell, and didn't keep that symmetry.", "The magnetic order is undecided, since the lowest states are too close to rank with confidence.", "The gap depends on the order: in r²SCAN+U+rVV10 and on the same k-points, another state, with opposed spins and no net moment, has a gap that is 0.50 eV wider.", "The gap in r²SCAN+U+rVV10 may be too narrow, but a U on Mo or W can also open a gap in a crystal that is really a metal."]}, "run_times": {"this_property": ["Our DFT code, r²SCAN+U+rVV10 single point with Bader charges (8 atoms, 256 k-points, spin-polarised): 38 s on 16 vCPUs (Intel Xeon)."]}}